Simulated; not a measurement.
{"series": "Cu through openings in graphene", "what_changes": "the opening", "about": "These values are gathered from the members' own records, and the series may have further members that aren't given here. A pair of members is compared in the methods that have both. The methods disagree on it if two put it in opposite orders, each by more than any stated margin, and it's otherwise too close to tell if one is within that margin. Signs are counted likewise. A percentage is null where the mean size is within the margin. Agreement between methods doesn't show that they're right.", "quantities": [{"quantity": "the barrier for one neutral atom to pass through, from where it lands on the upper face (0 where it falls into the opening; a low one can hide a deep trap, as it leaves out the energy to get away), in eV", "methods_and_checks": ["Plane-wave PAW DFT in our DFT code, on a neutral, free-standing sheet. r²SCAN+rVV10 (in TaS₂ and NbS₂, rev-vdW-DF2) relaxed the minima and paths, which the learned potential PET-MAD-S 1.6 proposed, and the other functionals are single points at its structures. The barriers are unchecked, as we found no measured one for a metal's passage through a known opening. Against related measurements, mostly on supported sheets or bulk crystals, r²SCAN+rVV10 missed two of our marks. Taking a top under the free atom's energy plus 0.3 eV as passable, it gave 4 of 5 reported outcomes (3 of them inferred with DFT's help), but not the only one that was blocked, Au at bilayer silica. For K on graphene it gave a binding 46% (0.46 eV) stronger, and a height just over 7% lower, than those on graphite, against marks of 25% and 7%. It met our marks on 6 bond lengths in graphene's holes (1.2% off on average; 4 are EXAFS fits of N-doped carbon powders) and on adatoms' sites and magnetism (5 of 6 right, but not Co's site). The search can miss a lower path or minimum. A second one, with other random starts and twice the effort, moved 5 of 58 random cases' barriers by over 0.1 eV: one down by 0.4 eV (53%), and four up by 8 to 14%. Another learned potential led DFT to a barrier over 0.1 eV lower in 2 of 27 (by 4 to 5%), and to such a deeper minimum in 1 of 28 (by 7% of its binding). Cells about twice as large moved 10 barriers by 0.05 eV on average (1.5% of their mean, but 45% of the smallest), and their binding energies by up to 7%, though the cases that depend most on the k-mesh weren't among them. In 4 cases VASP, on the same structures, differed by up to 0.02 eV in the barrier (at most 8%) and up to 0.13 eV in the binding energy (29% of that one)."], "members": [{"member": "a 21.8° tilt boundary of pentagons and heptagons", "r²SCAN+rVV10": 5.04, "HSE06+rVV10": 5.72, "rev-vdW-DF2": 5.19, "RPBE": 5.16}, {"member": "a Stone–Wales defect", "r²SCAN+rVV10": 4.32, "HSE06+rVV10": 4.97, "rev-vdW-DF2": 4.52, "RPBE": 4.72}, {"member": "no defect", "r²SCAN+rVV10": 8.56, "HSE06+rVV10": 9.47, "rev-vdW-DF2": 8.3, "RPBE": 8.11}, {"member": "a single C vacancy", "note": "In r²SCAN+rVV10 the opening holds the atom 3.4 eV more tightly than the perfect sheet does, so getting away costs more than passing.", "r²SCAN+rVV10": 1.02, "HSE06+rVV10": 1.07, "rev-vdW-DF2": 1.13, "RPBE": 1.19}, {"member": "a single C vacancy whose 3 rim atoms are replaced by N", "note": "In r²SCAN+rVV10 the opening holds the atom 3.0 eV more tightly than the perfect sheet does, so getting away costs more than passing.", "r²SCAN+rVV10": 1.06, "HSE06+rVV10": 1.27, "rev-vdW-DF2": 1.2, "RPBE": 1.44}, {"member": "a divacancy", "note": "From above the atom relaxes as far as it does from below, so no barrier was found on the way in. What holds it back is the depth of its minimum. In r²SCAN+rVV10 the opening holds the atom 5.2 eV more tightly than the perfect sheet does, so getting away costs more than passing.", "r²SCAN+rVV10": 0.0}, {"member": "a divacancy rebuilt as three pentagons and three heptagons", "r²SCAN+rVV10": 3.36, "HSE06+rVV10": 4.15, "rev-vdW-DF2": 3.58, "RPBE": 3.88}, {"member": "a divacancy whose 4 rim atoms are replaced by N", "note": "From above the atom relaxes as far as it does from below, so no barrier was found on the way in. What holds it back is the depth of its minimum. In r²SCAN+rVV10 the opening holds the atom 5.4 eV more tightly than the perfect sheet does, so getting away costs more than passing.", "r²SCAN+rVV10": 0.0}, {"member": "a divacancy whose 4 rim atoms are replaced by N and O in turn", "note": "In r²SCAN+rVV10 the opening holds the atom 2.4 eV more tightly than the perfect sheet does, so getting away costs more than passing.", "r²SCAN+rVV10": 0.04, "HSE06+rVV10": 0.07, "rev-vdW-DF2": 0.04, "RPBE": 0.06}, {"member": "a divacancy whose 4 rim atoms are replaced by O", "r²SCAN+rVV10": 0.55, "HSE06+rVV10": 0.51, "rev-vdW-DF2": 0.64, "RPBE": 0.61}, {"member": "a divacancy whose 4 rim atoms each carry one H", "r²SCAN+rVV10": 0.74, "HSE06+rVV10": 1.22, "rev-vdW-DF2": 0.96, "RPBE": 1.12}, {"member": "a trivacancy", "note": "From above the atom relaxes as far as it does from below, so no barrier was found on the way in. What holds it back is the depth of its minimum. In r²SCAN+rVV10 the opening holds the atom 5.0 eV more tightly than the perfect sheet does, so getting away costs more than passing.", "r²SCAN+rVV10": 0.0}, {"member": "a four-atom hole (one C and its three neighbours)", "note": "From above the atom relaxes as far as it does from below, so no barrier was found on the way in. What holds it back is the depth of its minimum. In r²SCAN+rVV10 the opening holds the atom 2.1 eV more tightly than the perfect sheet does, so getting away costs more than passing.", "r²SCAN+rVV10": 0.0}, {"member": "a four-atom hole (one C and its three neighbours) whose 6 rim atoms each carry one H", "r²SCAN+rVV10": 0.99, "HSE06+rVV10": 1.0, "rev-vdW-DF2": 0.99, "RPBE": 0.97}, {"member": "a six-atom hole (one ring)", "note": "From above the atom relaxes as far as it does from below, so no barrier was found on the way in. What holds it back is the depth of its minimum. In r²SCAN+rVV10 the opening holds the atom 4.5 eV more tightly than the perfect sheet does, so getting away costs more than passing.", "r²SCAN+rVV10": 0.0}, {"member": "a six-atom hole (one ring) whose 6 rim atoms are replaced by N", "note": "From above the atom relaxes as far as it does from below, so no barrier was found on the way in. What holds it back is the depth of its minimum. In r²SCAN+rVV10 the opening holds the atom 3.0 eV more tightly than the perfect sheet does, so getting away costs more than passing.", "r²SCAN+rVV10": 0.0}, {"member": "a six-atom hole (one ring) whose 6 rim atoms are replaced by O", "r²SCAN+rVV10": 0.43, "HSE06+rVV10": 0.26, "rev-vdW-DF2": 0.36, "RPBE": 0.46}, {"member": "a six-atom hole (one ring) whose 6 rim atoms each carry one F", "note": "A trap lies on the path, out of which the atom has to climb about 2.1 eV in r²SCAN+rVV10, more than the barrier from above.", "r²SCAN+rVV10": 0.92, "HSE06+rVV10": 1.15, "rev-vdW-DF2": 1.09, "RPBE": 1.2}, {"member": "a six-atom hole (one ring) whose 6 rim atoms each carry one H", "note": "The top is a crossing of two electronic states, and not a smooth saddle. Other functionals would put that crossing elsewhere, so their single points there are probably too low.", "r²SCAN+rVV10": 0.95, "HSE06+rVV10": 1.15, "rev-vdW-DF2": 1.02, "RPBE": 1.11}], "agreement": {"margin": 0.1, "all methods": {"on_each_member's_sign": {"agree": 12, "disagree": 0, "too_close_to_tell": 1}, "on_each_pair's_order": {"agree": 65, "disagree": 2, "too_close_to_tell": 11}}, "HSE06+rVV10 against r²SCAN+rVV10": {"on_each_member's_sign": {"agree": 12, "disagree": 0, "too_close_to_tell": 1}, "on_each_pair's_order": {"agree": 65, "disagree": 2, "too_close_to_tell": 11}, "mean_difference": 0.31, "mean_absolute_difference_as_percent_of_the_mean_size": 15.9, "mean_absolute_difference_in_changes_between_members_as_percent_of_their_mean_size": 16.5}, "rev-vdW-DF2 against r²SCAN+rVV10": {"on_each_member's_sign": {"agree": 12, "disagree": 0, "too_close_to_tell": 1}, "on_each_pair's_order": {"agree": 68, "disagree": 0, "too_close_to_tell": 10}, "mean_difference": 0.08, "mean_absolute_difference_as_percent_of_the_mean_size": 6.1, "mean_absolute_difference_in_changes_between_members_as_percent_of_their_mean_size": 6.0}, "RPBE against r²SCAN+rVV10": {"on_each_member's_sign": {"agree": 12, "disagree": 0, "too_close_to_tell": 1}, "on_each_pair's_order": {"agree": 66, "disagree": 1, "too_close_to_tell": 11}, "mean_difference": 0.158, "mean_absolute_difference_as_percent_of_the_mean_size": 10.7, "mean_absolute_difference_in_changes_between_members_as_percent_of_their_mean_size": 11.2}}}, {"quantity": "the atom's binding energy in the deepest minimum that was found at the opening with the sheet's atoms in their places, from the free atom (positive where it binds), in eV", "methods_and_checks": ["Plane-wave PAW DFT in our DFT code, on a neutral, free-standing sheet. r²SCAN+rVV10 (in TaS₂ and NbS₂, rev-vdW-DF2) relaxed the minima and paths, which the learned potential PET-MAD-S 1.6 proposed, and the other functionals are single points at its structures. The barriers are unchecked, as we found no measured one for a metal's passage through a known opening. Against related measurements, mostly on supported sheets or bulk crystals, r²SCAN+rVV10 missed two of our marks. Taking a top under the free atom's energy plus 0.3 eV as passable, it gave 4 of 5 reported outcomes (3 of them inferred with DFT's help), but not the only one that was blocked, Au at bilayer silica. For K on graphene it gave a binding 46% (0.46 eV) stronger, and a height just over 7% lower, than those on graphite, against marks of 25% and 7%. It met our marks on 6 bond lengths in graphene's holes (1.2% off on average; 4 are EXAFS fits of N-doped carbon powders) and on adatoms' sites and magnetism (5 of 6 right, but not Co's site). The search can miss a lower path or minimum. A second one, with other random starts and twice the effort, moved 5 of 58 random cases' barriers by over 0.1 eV: one down by 0.4 eV (53%), and four up by 8 to 14%. Another learned potential led DFT to a barrier over 0.1 eV lower in 2 of 27 (by 4 to 5%), and to such a deeper minimum in 1 of 28 (by 7% of its binding). Cells about twice as large moved 10 barriers by 0.05 eV on average (1.5% of their mean, but 45% of the smallest), and their binding energies by up to 7%, though the cases that depend most on the k-mesh weren't among them. In 4 cases VASP, on the same structures, differed by up to 0.02 eV in the barrier (at most 8%) and up to 0.13 eV in the binding energy (29% of that one)."], "members": [{"member": "a 21.8° tilt boundary of pentagons and heptagons", "r²SCAN+rVV10": 0.84, "HSE06+rVV10": 0.54, "rev-vdW-DF2": 0.66, "RPBE": 0.22}, {"member": "a Stone–Wales defect", "r²SCAN+rVV10": 0.97, "HSE06+rVV10": 0.65, "rev-vdW-DF2": 0.78, "RPBE": 0.35}, {"member": "no defect", "r²SCAN+rVV10": 0.63, "HSE06+rVV10": 0.25, "rev-vdW-DF2": 0.38, "RPBE": -0.1}, {"member": "a single C vacancy", "r²SCAN+rVV10": 4.06, "HSE06+rVV10": 3.4, "rev-vdW-DF2": 3.66, "RPBE": 3.01}, {"member": "a single C vacancy whose 3 rim atoms are replaced by N", "r²SCAN+rVV10": 3.65, "HSE06+rVV10": 3.37, "rev-vdW-DF2": 3.26, "RPBE": 2.51}, {"member": "a divacancy", "r²SCAN+rVV10": 5.8, "HSE06+rVV10": 5.09, "rev-vdW-DF2": 4.73, "RPBE": 3.81}, {"member": "a divacancy rebuilt as three pentagons and three heptagons", "r²SCAN+rVV10": 1.73, "HSE06+rVV10": 1.6, "rev-vdW-DF2": 1.32, "RPBE": 0.8}, {"member": "a divacancy whose 4 rim atoms are replaced by N", "r²SCAN+rVV10": 6.04, "HSE06+rVV10": 5.55, "rev-vdW-DF2": 5.24, "RPBE": 4.37}, {"member": "a divacancy whose 4 rim atoms are replaced by N and O in turn", "r²SCAN+rVV10": 3.02, "HSE06+rVV10": 2.55, "rev-vdW-DF2": 2.49, "RPBE": 1.58}, {"member": "a divacancy whose 4 rim atoms are replaced by O", "r²SCAN+rVV10": 0.85, "HSE06+rVV10": 0.54, "rev-vdW-DF2": 0.73, "RPBE": 0.26}, {"member": "a divacancy whose 4 rim atoms each carry one H", "r²SCAN+rVV10": 0.93, "HSE06+rVV10": 0.63, "rev-vdW-DF2": 0.77, "RPBE": 0.38}, {"member": "a trivacancy", "r²SCAN+rVV10": 5.65, "HSE06+rVV10": 5.08, "rev-vdW-DF2": 4.91, "RPBE": 4.04}, {"member": "a four-atom hole (one C and its three neighbours)", "r²SCAN+rVV10": 2.75, "HSE06+rVV10": 2.2, "rev-vdW-DF2": 1.98, "RPBE": 1.19}, {"member": "a four-atom hole (one C and its three neighbours) whose 6 rim atoms each carry one H", "r²SCAN+rVV10": 1.67, "HSE06+rVV10": 1.33, "rev-vdW-DF2": 1.47, "RPBE": 0.89}, {"member": "a six-atom hole (one ring)", "r²SCAN+rVV10": 5.12, "HSE06+rVV10": 4.64, "rev-vdW-DF2": 5.42, "RPBE": 4.9}, {"member": "a six-atom hole (one ring) whose 6 rim atoms are replaced by N", "r²SCAN+rVV10": 3.68, "HSE06+rVV10": 3.32, "rev-vdW-DF2": 3.36, "RPBE": 2.78}, {"member": "a six-atom hole (one ring) whose 6 rim atoms are replaced by O", "r²SCAN+rVV10": 0.66, "HSE06+rVV10": 0.25, "rev-vdW-DF2": 0.43, "RPBE": -0.02}, {"member": "a six-atom hole (one ring) whose 6 rim atoms each carry one F", "note": "In r²SCAN+rVV10 a minimum with an atom of the sheet out of its place lies 1.21 eV deeper.", "r²SCAN+rVV10": 0.7, "HSE06+rVV10": 0.28, "rev-vdW-DF2": 0.44, "RPBE": -0.08}, {"member": "a six-atom hole (one ring) whose 6 rim atoms each carry one H", "note": "The top is a crossing of two electronic states, and not a smooth saddle. Other functionals would put that crossing elsewhere, so their single points there are probably too low.", "r²SCAN+rVV10": 0.89, "HSE06+rVV10": 0.56, "rev-vdW-DF2": 0.69, "RPBE": 0.25}], "agreement": {"margin": 0.1, "all methods": {"on_each_member's_sign": {"agree": 16, "disagree": 0, "too_close_to_tell": 3}, "on_each_pair's_order": {"agree": 151, "disagree": 5, "too_close_to_tell": 15}}, "HSE06+rVV10 against r²SCAN+rVV10": {"on_each_member's_sign": {"agree": 19, "disagree": 0}, "on_each_pair's_order": {"agree": 155, "disagree": 0, "too_close_to_tell": 16}, "mean_difference": -0.411, "mean_absolute_difference_as_percent_of_the_mean_size": 15.7, "mean_absolute_difference_in_changes_between_members_as_percent_of_their_mean_size": 7.2}, "rev-vdW-DF2 against r²SCAN+rVV10": {"on_each_member's_sign": {"agree": 19, "disagree": 0}, "on_each_pair's_order": {"agree": 153, "disagree": 4, "too_close_to_tell": 14}, "mean_difference": -0.364, "mean_absolute_difference_as_percent_of_the_mean_size": 15.1, "mean_absolute_difference_in_changes_between_members_as_percent_of_their_mean_size": 15.2}, "RPBE against r²SCAN+rVV10": {"on_each_member's_sign": {"agree": 16, "disagree": 0, "too_close_to_tell": 3}, "on_each_pair's_order": {"agree": 153, "disagree": 4, "too_close_to_tell": 14}, "mean_difference": -0.974, "mean_absolute_difference_as_percent_of_the_mean_size": 37.3, "mean_absolute_difference_in_changes_between_members_as_percent_of_their_mean_size": 23.8}}}]}